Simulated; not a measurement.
{"formula": "Ta2Nb5V", "space_group": "I4/mmm", "property": "electric field gradients and quadrupole couplings", "method": {"name": "r²SCAN", "program": "dft", "known_error": "In our tests on 74 crystals, none a known magnet or with a U, 83 quadrupole couplings lay typically 10% from the measured ones, but small ones can be far off, and in four salts with nearly degenerate d orbitals Fe's Mössbauer splittings were mostly 1.6 to 3 times too large."}, "notes": ["The gradients are for atoms at rest. Vzz is the tensor's principal value of largest size. A coupling is the size of eQVzz/h, for the isotope's tabulated quadrupole moment Q (Stone, IAEA, INDC(NDS)-0833, 2021). A site's number counts its element's sites in the structure's order.", "Spin–orbit coupling is left out, which can move the gradients at and beside Ta. In our tests it moved some heavy elements' by next to nothing, and Bi's in Bi₂Se₃ by over half.", "The remaining notes are on the crystal's structure and ground state.", "r²SCAN can give a metal moments that are too large, or that the real one lacks, and can choose the wrong order."], "caution": "Some of these results are doubtful; see the notes after them.", "values": {"sites": {"Ta": {"Vzz_1e21_V_per_m2": null}, "Nb1": {"Vzz_1e21_V_per_m2": -1.18, "asymmetry": 0.3, "Vzz_axis": "along c", "isotope": "93Nb", "quadrupole_coupling_size_MHz": 9.16, "highest_NQR_line_MHz": 1.51}, "Nb2": {"Vzz_1e21_V_per_m2": -0.61, "asymmetry": 0.11, "isotope": "93Nb", "quadrupole_coupling_size_MHz": 4.75, "highest_NQR_line_MHz": 0.791}, "V": {"Vzz_1e21_V_per_m2": 0.89, "asymmetry": 0.07, "isotope": "51V", "quadrupole_coupling_size_MHz": 1.12, "highest_NQR_line_MHz": 0.24}}}, "structure": {"cell": {"a": 4.631, "c": 13.145}, "sites": [["Ta", "4e", 0, 0, 0.2503], ["Nb", "2a", 0, 0, 0], ["Nb", "8g", 0, 0.5, 0.1227], ["V", "2b", 0, 0, 0.5]], "relaxed_in": "r²SCAN", "starting_structure": "a calculated one from the Alexandria database"}, "ground_state": {"method": "r²SCAN", "program": "dft", "energy_above_hull_meV_per_atom": 49, "magnetic_order": "antiferromagnetic"}, "notes_on_the_results": {"notes": ["In 10²¹ V/m², Vzz comes out as −0.68 (asymmetry 0.44) at Ta. That isn't given as a value, since it changes much with the k-points.", "At Nb1, a coarser mesh of k-points changes the gradient by 5%.", "At Nb2, a coarser mesh of k-points changes the gradient by 18%.", "By Löwdin's projections, Nb1's d orbitals hold 4.45 electrons, and dxy + dx²−y² − (dxz + dyz)/2 − dz² is +0.01, with z along the axis of Vzz; Nb2's d orbitals hold 4.41 electrons, and dxy + dx²−y² − (dxz + dyz)/2 − dz² is −0.03, with z along the axis of Vzz. These counts move charge from anions to cations, so they compare only between sites with like neighbours, and to about 0.03 electron. A positive imbalance makes Vzz more positive, but uneven p orbitals, which aren't counted, often outweigh it.", "At V, a coarser mesh of k-points may change the gradient by up to a quarter, or by 0.04 × 10²¹ V/m² where it is small.", "The gradients are those of the magnetic state, whose order, uneven filling of the orbitals or slight distortion can give a site a gradient or an asymmetry that the structure's symmetry forbids. Where it makes a site's atoms differ, the largest is given. Vzz runs from −0.61 to +0.15 at Nb2. An NQR line leaves out the hyperfine field of that order, which would split it."]}, "run_times": {"this_property": ["r²SCAN single point with electric field gradients, 2 runs (16 atoms, spin-polarised): 71 s (392 k-points) and 2.0 min (784 k-points) on 16 vCPUs (Intel Xeon).", "r²SCAN single point (16 atoms, 392 k-points, spin-polarised): 44 s on 16 vCPUs (AMD EPYC).", "Together these used 63 vCPU-minutes."]}}